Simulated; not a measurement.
{"what": "The least recoil energy that knocks H off a surface, as in sputtering and in the ion step of plasma atomic layer etching", "surface": "Si(100)-(2×1), with one H on each dimer atom, then modified (added HCl: 2 in the cell, or 1.7 per nm²)", "kick": "It's given to the H atom, along the outward normal.", "series": "Other records change the material, its ending, the modifier, its coverage, the kicked atoms or the angle.", "method": "Born–Oppenheimer molecular dynamics in plane-wave PAW DFT, with r²SCAN in VASP, a cutoff of 400 eV and no dipole correction. It has a shifted 2×2 mesh, Gaussian smearing of 0.08 eV, whose free energy it follows, and the PAW files Cl, H and Si.", "search": "The kicked atoms are given one common velocity, and the rest start still, at 0 K. Velocity Verlet moves them on VASP's forces, with no thermostat and a time step that keeps each move under about 0.1 Å. As bonds stretch, the electrons are solved again from spin-polarised starts, and a lower state is taken. A trial near the threshold then goes back to about where that state became the lower. The energy that it still gains is added to the outward motion of the kicked atoms and their ligands. A trial ends once the leading atom has turned back, or has come clear, with whatever it carries, by 2.5 Å more than the covalent radii's sum and at least 4 Å, or by 0.8 Å less once it's over the whole slab and pulled by under 0.2 eV/Å. One that does neither in 1.6 ps or 700 steps, or that nears the slab's next image, counts as not leaving. One that is clear counts as leaving if it has energy to spare. That is its kinetic energy along the normal, less the binding that remains and the numerical drift of the total energy, of which a hot molecule, or one with atoms that weren't kicked, is charged only its rise's share. The binding comes from the slab and the fragment calculated apart, each neutral and as it stands. Kicks are tried until one that takes it off and one that doesn't lie within 6%. That assumes that a stronger kick never does less, which can fail where the atom runs into others or can take them with it. Where that seemed likely, a weaker kick was tried too.", "limits": "This is one site and one direction, and counts only the first flight. What leaves is taken to be neutral, and the electrons stay in their lowest state that was found. Their total spin is free to change, which a real flight may be too quick for, and would then cost more. There are no vibrations, which would spread the threshold, and no spin–orbit coupling, which would lower it for a heavy open-shell atom. It isn't the ion energy at which sputtering begins, since an ion passes on only part of its energy, and that has to be turned outwards.", "check_against_measurements": "Three thresholds in r²SCAN were checked against electron-beam damage. A threshold's largest part is the energy to free an atom, which was checked by 24 elements' cohesive energies, without zero-point or spin–orbit terms. In r²SCAN those are a mean of 0.36 eV (6%) off, and the differences between elements 0.51 eV (25%), of which 94% have the right sign. The three thresholds meet the marks that were set beforehand, but those differences miss theirs, of 20%, so a comparison between elemental solids is rough. Its bonds to other elements weren't checked.", "slab": "Cl₂H₂₆Si₅₆, over 118 Å². The slab was cut from the bulk crystal, with 7 atomic layers and an H-capped back. The lowest 2 layers and their H are held. Of the surface before its modification: This is the flat monohydride, whereas a wafer that was last cleaned in HF is rougher and richer in H. The modified layer is the lowest, in r²SCAN+rVV10 in our DFT code, of those that learned potentials proposed after 4,547 trial structures. A plasma leaves a layer that is less ordered, and often thicker. Its lattice is r²SCAN+rVV10's, from our DFT code. Its free atoms were relaxed in r²SCAN in VASP, to a largest force of 0.02 eV/Å.", "threshold_in_r²SCAN": {"eV": 3.6, "between_eV": [3.508, 3.701], "found": "as the middle of those two kicks, to within 2.7%", "the_H_leaves_just_above_it_as": "H", "ratio_to_the_frozen_removal_energy": 1.03}, "the_kicked_atoms": {"about": "In r²SCAN, before the kick. Bonds are judged by distance, up to 1.25 times the covalent radii's sum, but none is counted between a compound's cations, and only one for an H on a non-metal. Bader's charges scatter by about 0.1 e between like atoms, and divide a bond between the host's own atoms unreliably.", "kicked_mass_Da": 1.0, "depth_of_the_H_under_the_highest_atom_Å": 0.56, "bonds_to_the_rest_Å": {"H–Si": [1.49]}, "Bader_charges_e": {"the_kicked_H": -0.6, "mean_of_the_atoms_that_hold_it": {"Si": 0.61}}, "the_slab's_gap_on_these_k_points_eV": 1.76}, "frozen_removal_energy": {"about": "The energy to take the kicked atoms far away with every atom frozen, theirs and the slab's, as single points on the r²SCAN structure. The slab and the free atoms are each neutral, and each the lowest that a few starting spins led to. The other methods start from r²SCAN's electronic states, and only rVV10 has long-range dispersion. Nothing relaxes, so it's more than a desorption energy.", "eV": {"r²SCAN": 3.5, "r²SCAN+rVV10": 3.52, "PBEsol": 3.5, "RPBE": 3.34, "HSE06": 3.49}, "the_methods": "agree that it costs energy", "spread_eV": 0.18, "spread_%_of_r²SCAN's": 5.0, "moments_in_r²SCAN_μB": {"free H": 1, "the slab that is left": 1.0}}, "trials_in_r²SCAN": [{"kick_eV": 3.508, "outcome": "the H turned back", "after_fs": 42, "steps_calculated": 41, "highest_rise_Å": 2.18, "gained_by_changes_of_spin_state_eV": 0.03, "drift_of_the_total_energy_%_of_the_kick": -0.1}, {"kick_eV": 3.701, "outcome": "H leaves", "after_fs": 19, "steps_calculated": 27, "highest_rise_Å": 2.29, "kinetic_energy_along_the_normal_eV": 0.18, "binding_that_remains_eV": 0.09, "spare_eV": 0.09, "gained_by_changes_of_spin_state_eV": 0.01, "drift_of_the_total_energy_%_of_the_kick": 0.0}, {"kick_eV": 5.207, "outcome": "H leaves", "after_fs": 10, "steps_calculated": 26, "highest_rise_Å": 2.31, "kinetic_energy_along_the_normal_eV": 1.73, "binding_that_remains_eV": 0.08, "spare_eV": 1.65, "gained_by_changes_of_spin_state_eV": 0.01, "drift_of_the_total_energy_%_of_the_kick": 0.1}], "the_slowest_flight_that_left": {"about": "In r²SCAN, after the kick of 3.701 eV. The rise, the kinetic energy and the pull are along the normal, for the centre of mass of the kicked atoms with any ligands that hung on them, less any that have broken away. Their moment is that within the PAW spheres, which hold only part of it.", "columns": ["fs", "rise_Å", "kinetic_energy_eV", "the_cell's_potential_energy_eV", "pull_back_eV_per_Å", "moment_μB"], "rows": [[2.14, 0.53, 2.59, 1.11, 2.93, 0.0], [4.95, 1.05, 1.17, 2.49, 2.41, 0.0], [9.2, 1.56, 0.5, 3.12, 0.79, 0.32], [15.3, 2.05, 0.24, 3.38, 0.32, 0.36]], "hardest_pull_eV_per_Å": 2.93, "at_a_rise_of_Å": 0.53, "as_H_comes_clear": {"angle_from_the_normal_deg": 26, "kinetic_energy_of_its_sideways_motion_eV": 0.04, "kinetic_energy_of_the_slab_eV": 0.03, "largest_move_of_an_atom_of_the_slab_Å": 0.07}}, "least_energy_of_a_particle_that_could_give_the_kick": {"about": "By the kinematics of one elastic head-on collision, from the r²SCAN threshold. They hold only for one direct hit from behind the atom, as by an electron that has crossed a thin foil, and aren't thresholds for a plasma's ions.", "an_ion_eV": {"He": 5.61, "Ne": 19.9, "Ar": 37.5, "Kr": 76.7, "Xe": 119.0}, "an_electron_keV": 1.65}, "tests_of_the_method": {"The frozen removal energy in r²SCAN on a Γ-centred 3×3 mesh": {"eV": 3.5, "difference_eV": 0.0, "difference_%": 0.0}}, "structure": {"about": "In Å, with atoms counted from 0.", "cell": [[10.872, 0.0, 0.0], [0.0, 10.872, 0.0], [0.0, 0.0, 24.9]], "symbols": ["Si", "Si", "Si", "Si", "Si", "Si", "Si", "Si", "Si", "Si", "Si", "Si", "Si", "Si", "Si", "Si", "H", "H", "H", "H", "H", "H", "H", "H", "H", "H", "H", "H", "H", "H", "H", "H", "Si", "Si", "Si", "Si", "Si", "Si", "Si", "Si", "Si", "Si", "Si", "Si", "Si", "Si", "Si", "Si", "Si", "Si", "Si", "Si", "Si", "Si", "Si", "Si", "Si", "Si", "Si", "Si", "Si", "Si", "Si", "Si", "Si", "Si", "Si", "Si", "Si", "Si", "Si", "Si", "H", "H", "H", "H", "Cl", "H", "H", "H", "H", "H", "Cl", "H"], "positions": [[5.436, 5.436, 2.928], [8.154, 8.154, 2.928], [5.436, 0.0, 2.928], [8.154, 2.718, 2.928], [0.0, 5.436, 2.928], [2.718, 8.154, 2.928], [0.0, 0.0, 2.928], [2.718, 2.718, 2.928], [9.513, 6.795, 4.287], [1.359, 9.513, 4.287], [9.513, 1.359, 4.287], [1.359, 4.077, 4.287], [4.077, 6.795, 4.287], [6.795, 9.513, 4.287], [4.077, 1.359, 4.287], [6.795, 4.077, 4.287], [4.63, 4.63, 2.006], [6.242, 6.242, 2.006], [7.348, 7.348, 2.006], [8.959, 8.959, 2.006], [4.632, 10.068, 2.0], [6.239, 0.804, 2.0], [7.35, 1.914, 2.0], [8.957, 3.522, 2.0], [0.804, 6.239, 2.0], [10.068, 4.632, 2.0], [3.522, 8.957, 2.0], [1.914, 7.35, 2.0], [0.806, 0.806, 2.006], [10.066, 10.066, 2.006], [1.912, 1.912, 2.006], [3.524, 3.524, 2.006], [8.167, 5.431, 5.641], [0.017, 8.15, 5.648], [8.15, 0.017, 5.648], [10.856, 2.723, 5.647], [2.701, 5.44, 5.643], [5.431, 8.167, 5.641], [2.723, 10.856, 5.647], [5.44, 2.701, 5.643], [1.361, 6.793, 7.041], [4.08, 9.51, 7.036], [1.333, 1.333, 6.973], [4.05, 4.05, 6.962], [6.817, 6.817, 6.963], [9.544, 9.544, 6.973], [6.793, 1.361, 7.041], [9.51, 4.08, 7.036], [-0.008, 5.44, 8.417], [2.74, 8.136, 8.415], [0.005, 0.004, 8.387], [2.677, 2.677, 8.313], [5.43, 5.43, 8.243], [8.196, 8.195, 8.299], [5.44, -0.008, 8.417], [8.136, 2.74, 8.415], [4.153, 6.735, 9.717], [6.833, 9.462, 9.727], [4.045, 1.385, 9.729], [6.735, 4.153, 9.718], [9.462, 6.832, 9.726], [1.368, 9.511, 9.747], [9.511, 1.368, 9.748], [1.385, 4.045, 9.729], [3.222, 4.934, 10.914], [5.942, 7.646, 10.948], [2.841, -0.108, 11.083], [4.934, 3.223, 10.915], [7.647, 5.942, 10.948], [10.963, 8.044, 11.061], [8.038, 10.968, 11.06], [-0.107, 2.84, 11.084], [0.566, 2.145, 12.209], [10.294, 8.745, 12.186], [3.832, -1.058, 11.663], [7.044, 1.042, 11.632], [5.354, 2.818, 12.906], [8.001, 5.569, 12.346], [-1.056, 3.831, 11.666], [2.146, 0.563, 12.21], [8.73, 10.308, 12.197], [5.569, 8.0, 12.346], [2.815, 5.357, 12.905], [11.903, 7.054, 11.648]], "held_atoms": [0, 1, 2, 3, 4, 5, 6, 7, 8, 9, 10, 11, 12, 13, 14, 15, 16, 17, 18, 19, 20, 21, 22, 23, 24, 25, 26, 27, 28, 29, 30, 31], "kicked_atoms": [77], "direction_of_the_kick": [0, 0, 1], "moves_of_over_0.2_Å_by_the_end_of_the_trial_at_3.701_eV": {"H 77": [-0.31, 0.35, 2.29]}}, "run_times": ["r²SCAN relaxation in VASP (84 atoms): 235 s on 32 vCPUs (AMD EPYC).", "single point in VASP (r²SCAN), 6 runs (83 to 84 atoms): 56 to 366 s each on 32 vCPUs (AMD EPYC, Intel Xeon).", "single points of a free atom or molecule in VASP, in several spin states (r²SCAN) (1 atoms): 19 s on 16 vCPUs (Intel Xeon).", "a leg of a r²SCAN trajectory in VASP, 3 runs (84 atoms): 1,529 to 3,040 s each on 32 vCPUs (AMD EPYC).", "single points in VASP (r²SCAN, r²SCAN+rVV10, PBEsol, RPBE), 2 runs (83 to 84 atoms): 100 to 214 s each on 32 vCPUs (AMD EPYC, Intel Xeon).", "single points of a free atom or molecule in VASP, in several spin states (r²SCAN, r²SCAN+rVV10, PBEsol, RPBE) (1 atoms): 44 s on 16 vCPUs (Intel Xeon).", "r²SCAN single point in VASP, with Bader's charges by critic2 (84 atoms): 124 s on 32 vCPUs (Intel Xeon).", "single points in VASP (r²SCAN, HSE06), 2 runs (83 to 84 atoms): 806 to 1,356 s each on 32 vCPUs (Intel Xeon).", "single points of a free atom or molecule in VASP, in several spin states (r²SCAN, HSE06) (1 atoms): 64 s on 16 vCPUs (AMD EPYC)."]}